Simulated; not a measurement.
{"material": "amorphous Si₀.₈Zr₀.₂O₂ on monolayer WSe₂", "family": "amorphous insulators on monolayer channels", "design": {"channel": "WSe2", "host": "Si", "guest": "Zr", "share": 0.2, "nitrogen": 0}, "what": "one periodic stack of amorphous Si₀.₈Zr₀.₂O₂ and monolayer WSe₂, with two interfaces", "formula": "W12Zr9H8O94Se24Si36", "method": "A stack is periodic, with one perfect trigonal prismatic sheet of 12 formula units between the two faces of a film of the insulator. The film was melted and quenched alone by the learned potential PET-MAD, with every mass set to 25 u, and four hydrogens on each face, which extra anions balance (two H₂O in an oxide). Restraints kept it within 21 Å, the anions apart, and each hydrogen on an anion near its face. That potential, with D3's dispersion, laid the sheet on the film and set the stack's height. Then r²SCAN+rVV10 relaxed its atoms for up to about eight steps at Γ, and r²SCAN at one other k-point lined up the sheet and the film's middle by the potentials at their atoms. The insulator's edges are medians over 6 cells of the glass alone, which PET-MAD quenched and r²SCAN relaxed. They are from PBE0 with 1/ε∞ of exact exchange, in one snapshot of PET-MAD's zero-point and 300 K vibrations. The sheet is cut from the 2H crystal, as r²SCAN+rVV10 relaxes that. Its edges are the free sheet's in HSE06, each moved as spin–orbit coupling moves r²SCAN's. The code is our DFT code, but for the crystal, the spin–orbit shifts and the glass's ε∞, which are VASP's.", "check_against_measurements": {"summary": "This method failed its check, against 20 barriers for holes by photoemission on MoS₂ and WS₂ of one or more layers. A change of insulator was 1.31 eV off (root mean square), where 0.5 was allowed and predicting no change gives 1.28. The values were 1.0 eV off, and the worst, one each of TiO₂ and ZnO, 2.5 eV. Three changes of channel on silica were 0.95 eV off, against 0.57. Six conduction edges by internal photoemission were from 0.4 eV too low to 1.4 eV too high. These figures are from before hydrogen was tethered to the anions in the melt. The channel's gap, which the barrier for electrons subtracts, is unchecked, as are the density, the permittivity and the bonds.", "properties": {}}, "caveats": ["The barriers rest on the dipoles of the film's faces, which the potential and the assumed amount of hydrogen set, and the standard errors leave that out. The potential feels no long-range field, and nothing keeps a film unpolarised. So a stack's barriers are for the film's middle, between faces whose own can differ by 2 eV. An insulator that is grown on a sheet may meet it quite differently, and its screening of the sheet's gap isn't included.", "A stack has a gap if r²SCAN gives it over 0.3 eV at its one k-point. The others are averaged in, and the mean is unsound if they are the majority.", "By our own rule, a cell is partly crystallised if its cations' strongest Bragg peak is over half a perfect crystal's. Glassy ones have 0.15 to 0.4 of it, and some lie between.", "The hybrid's gaps of these glasses can miss those of real films by about 2 eV either way. Silica's is 9.9 eV against a measured 8.9 (Afanas'ev and Stesmans, 2000).", "The quick quench leaves defects in some films, such as molecules of water, or silicon with under four anions."], "against_photoemission": "This very pair wasn't compared. In the check's SiO₂ on multilayer WSe₂, the insulator's conduction edge over the channel's valence edge is 0.41 eV below one group's measured value. This design may miss by another amount.", "this_stack": {"electron_barrier_ev": 2.334, "hole_barrier_ev": 4.884, "r2scan_gap_at_one_k_point_ev": 2.294}, "mean_of_all_stacks": {"electron_barrier_ev": 2.166, "hole_barrier_ev": 5.052, "percent_with_a_gap": 100.0}, "partly_crystallised": false, "strongest_bragg_peak_of_the_cations": 0.21, "closest_pair_across_without_hydrogen": {"atoms": "Se–O", "angstrom": 2.92}, "hydrogens_on_no_anion": 0, "oxygens_with_two_or_more_hydrogens": 0, "silicons_with_under_four_anions": 0, "quench_ps": 14.1, "structure_from_learned_potential": {"lattice_angstrom": [[11.424, 0.0, 0.0], [-5.712, 9.894, 0.0], [0.0, 0.0, 28.727]], "sites_fractional": [["W", 0.1581, 0.651, 0.0648], ["Se", 0.8241, 0.3186, 0.0064], ["Se", 0.8237, 0.3172, 0.1221], ["W", 0.3236, 0.9842, 0.0646], ["Se", 0.9918, 0.6512, 0.0075], ["Se", 0.9908, 0.6512, 0.1226], ["W", 0.1571, 0.1511, 0.0643], ["Se", 0.8241, 0.8167, 0.0063], ["Se", 0.8227, 0.8176, 0.122], ["W", 0.3224, 0.4827, 0.0637], ["Se", 0.9907, 0.1506, 0.0061], ["Se", 0.9898, 0.1505, 0.1219], ["W", 0.4903, 0.8178, 0.0638], ["Se", 0.1568, 0.4846, 0.0061], ["Se", 0.1571, 0.4834, 0.1221], ["W", 0.4888, 0.3161, 0.0648], ["Se", 0.1569, 0.9838, 0.0066], ["Se", 0.1568, 0.9846, 0.1224], ["W", 0.6568, 0.6506, 0.0641], ["Se", 0.3235, 0.3164, 0.0061], ["Se", 0.3226, 0.3175, 0.1225], ["W", 0.8239, 0.9843, 0.0638], ["Se", 0.4904, 0.6506, 0.006], ["Se", 0.4891, 0.6494, 0.1208], ["W", 0.6569, 0.1514, 0.0639], ["Se", 0.3233, 0.8178, 0.0065], ["Se", 0.3251, 0.8178, 0.1224], ["W", 0.8239, 0.4842, 0.0648], ["Se", 0.4894, 0.1506, 0.0065], ["Se", 0.4907, 0.1505, 0.1226], ["W", 0.9906, 0.8177, 0.0646], ["Se", 0.6553, 0.4822, 0.0075], ["Se", 0.6566, 0.4844, 0.1224], ["W", 0.9908, 0.3175, 0.0641], ["Se", 0.6574, 0.9844, 0.0059], ["Se", 0.6573, 0.9851, 0.1211], ["Si", 0.5305, 0.6258, 0.6716], ["O", 0.9081, 0.3562, 0.3346], ["O", 0.6297, 0.9709, 0.4162], ["O", 0.1288, 0.0526, 0.4502], ["O", 0.2025, 0.2937, 0.4773], ["Si", 0.2424, 0.7988, 0.68], ["Si", 0.7934, 0.2721, 0.6942], ["O", 0.2485, 0.9491, 0.5696], ["Zr", 0.087, 0.276, 0.7021], ["Si", 0.451, 0.6764, 0.5187], ["Zr", 0.3927, 0.0325, 0.513], ["O", 0.3393, 0.5976, 0.2257], ["O", 0.5658, 0.7315, 0.7142], ["Si", 0.4847, 0.3812, 0.7326], ["O", 0.1552, 0.2616, 0.2848], ["O", 0.8686, 0.4945, 0.4035], ["O", 0.7186, 0.1948, 0.7423], ["Si", 0.411, 0.5288, 0.8075], ["O", 0.2734, 0.367, 0.5655], ["O", 0.3823, 0.9062, 0.2972], ["Zr", 0.283, 0.2736, 0.3477], ["O", 0.3321, 0.787, 0.639], ["O", 0.1679, 0.4668, 0.7233], ["O", 0.2669, 0.1885, 0.8241], ["O", 0.0786, 0.4308, 0.2466], ["Si", 0.6746, 0.7009, 0.4664], ["O", 0.9614, 0.6527, 0.8412], ["O", 0.1357, 0.1053, 0.5698], ["O", 0.5259, 0.0958, 0.4604], ["O", 0.6737, 0.3495, 0.3477], ["O", 0.7992, 0.8468, 0.4806], ["O", 0.6945, 0.4868, 0.844], ["O", 0.1726, 0.2516, 0.6472], ["O", 0.8477, 0.4265, 0.7959], ["O", 0.9611, 0.6529, 0.7486], ["O", 0.4013, 0.42, 0.7697], ["Si", 0.9658, 0.0261, 0.3463], ["O", 0.1753, 0.5531, 0.5993], ["O", 0.8752, 0.0763, 0.3203], ["O", 0.0421, 0.8606, 0.5206], ["Si", 0.4296, 0.0522, 0.3196], ["O", 0.7383, 0.6117, 0.4456], ["O", 0.3933, 0.2253, 0.7142], ["Zr", 0.8182, 0.7129, 0.6154], ["Si", 0.5902, 0.5225, 0.2851], ["O", 0.3152, 0.4408, 0.8507], ["Si", 0.5997, 0.3242, 0.299], ["O", 0.0833, 0.6951, 0.669], ["O", 0.1308, 0.8062, 0.3169], ["O", 0.8313, 0.1834, 0.2368], ["Si", 0.1084, 0.7688, 0.5], ["O", 0.616, 0.2221, 0.8187], ["O", 0.8187, 0.7631, 0.8628], ["Si", 0.2228, 0.5995, 0.7549], ["O", 0.9928, 0.7074, 0.4555], ["Si", 0.3299, 0.6584, 0.6147], ["Si", 0.4978, 0.6894, 0.2413], ["O", 0.4846, 0.8072, 0.4863], ["O", 0.8905, 0.4373, 0.6976], ["Zr", 0.965, 0.8864, 0.447], ["O", 0.5892, 0.7198, 0.4228], ["O", 0.5197, 0.0773, 0.5658], ["O", 0.1903, 0.7125, 0.2404], ["O", 0.9021, 0.2229, 0.6837], ["Si", 0.8477, 0.5593, 0.4496], ["O", 0.3779, 0.235, 0.6116], ["O", 0.5961, 0.9763, 0.7962], ["Si", 0.94, 0.5965, 0.6955], ["Si", 0.2038, 0.5763, 0.2521], ["Si", 0.2633, 0.1995, 0.4595], ["O", 0.0742, 0.3948, 0.5274], ["O", 0.2731, 0.7413, 0.7278], ["O", 0.5074, 0.7464, 0.2927], ["Si", 0.6904, 0.3812, 0.8047], ["Si", 0.8216, 0.625, 0.8661], ["O", 0.3286, 0.4621, 0.3524], ["O", 0.8231, 0.5949, 0.9213], ["O", 0.5578, 0.6497, 0.8206], ["O", 0.2914, 0.0706, 0.3216], ["Zr", 0.5401, 0.2129, 0.609], ["Si", 0.2429, 0.2395, 0.5994], ["O", 0.6734, 0.2346, 0.6576], ["O", 0.6186, 0.6104, 0.3307], ["O", 0.3829, 0.586, 0.6504], ["Zr", 0.593, 0.8049, 0.7772], ["O", 0.9108, 0.4482, 0.5761], ["O", 0.5873, 0.816, 0.2069], ["Si", 0.599, 0.0957, 0.4139], ["O", 0.687, 0.4601, 0.2672], ["O", 0.6192, 0.3989, 0.7581], ["Si", 0.8639, 0.9031, 0.835], ["Zr", 0.4655, 0.6488, 0.3527], ["O", 0.472, 0.3585, 0.3025], ["O", 0.1803, 0.9584, 0.2402], ["Si", 0.215, 0.3944, 0.518], ["Si", 0.5205, 0.8203, 0.4314], ["O", 0.1966, 0.0134, 0.7584], ["O", 0.902, 0.9106, 0.3863], ["Si", 0.7959, 0.4694, 0.5493], ["O", 0.5515, 0.5801, 0.2401], ["O", 0.4496, 0.056, 0.7554], ["Si", 0.5962, 0.1101, 0.7785], ["O", 0.2894, 0.9589, 0.6849], ["O", 0.5346, 0.1687, 0.2835], ["Zr", 0.9615, 0.259, 0.2884], ["O", 0.6503, 0.3634, 0.5677], ["O", 0.9955, 0.8763, 0.6094], ["O", 0.0894, 0.1709, 0.7565], ["O", 0.0223, 0.9633, 0.3066], ["Si", 0.8059, 0.3574, 0.3723], ["O", 0.7453, 0.2281, 0.4062], ["O", 0.8158, 0.4612, 0.4932], ["O", 0.818, 0.6184, 0.5589], ["Si", 0.141, 0.0922, 0.7909], ["O", 0.8278, 0.6152, 0.6686], ["Si", 0.0644, 0.5087, 0.5582], ["O", 0.8225, 0.9888, 0.8703], ["O", 0.3164, 0.5474, 0.5001], ["O", 0.4027, 0.7517, 0.3938], ["Si", 0.9737, 0.5797, 0.795], ["O", 0.3439, 0.2571, 0.4109], ["O", 0.5218, 0.4849, 0.6894], ["O", 0.0949, 0.6431, 0.5286], ["O", 0.785, 0.8762, 0.7861], ["O", 0.3499, 0.1774, 0.499], ["O", 0.6437, 0.6977, 0.6317], ["O", 0.1141, 0.5793, 0.7947], ["O", 0.5736, 0.6428, 0.5106], ["O", 0.3579, 0.6266, 0.7836], ["O", 0.253, 0.8613, 0.4785], ["O", 0.0227, 0.9807, 0.8236], ["O", 0.2403, 0.6302, 0.3087], ["O", 0.498, 0.0718, 0.3693], ["Si", 0.1489, 0.9478, 0.2956], ["O", 0.0953, 0.159, 0.3677], ["O", 0.4324, 0.7128, 0.5708], ["Si", 0.3321, 0.0655, 0.7285], ["Si", 0.2375, 0.7677, 0.2946], ["Si", 0.1114, 0.9527, 0.5702], ["H", 0.1725, 0.8792, 0.225], ["H", 0.2023, 0.3141, 0.2578], ["H", 0.6409, 0.9008, 0.2229], ["H", 0.8397, 0.2382, 0.2102], ["H", 0.318, 0.49, 0.8782], ["H", 0.7914, 0.5018, 0.9288], ["H", 0.2685, 0.2634, 0.8402], ["H", 0.7972, 0.0484, 0.8556]]}, "structure_after_r2scan": {"lattice_angstrom": [[11.424, 0.0, 0.0], [-5.712, 9.894, 0.0], [0.0, 0.0, 28.727]], "sites_fractional": [["W", 0.1566, 0.6438, 0.066], ["Se", 0.823, 0.3112, 0.0072], ["Se", 0.8223, 0.3096, 0.1235], ["W", 0.3226, 0.976, 0.0656], ["Se", 0.9907, 0.6436, 0.008], ["Se", 0.9896, 0.6438, 0.1242], ["W", 0.1554, 0.1434, 0.0655], ["Se", 0.8226, 0.8098, 0.0069], ["Se", 0.8215, 0.8101, 0.1237], ["W", 0.3217, 0.4753, 0.0651], ["Se", 0.9895, 0.1434, 0.007], ["Se", 0.9885, 0.1429, 0.1236], ["W", 0.4892, 0.8102, 0.065], ["Se", 0.1554, 0.477, 0.0073], ["Se", 0.1558, 0.4759, 0.1235], ["W", 0.4874, 0.3083, 0.0661], ["Se", 0.1553, 0.976, 0.0076], ["Se", 0.1553, 0.976, 0.1233], ["W", 0.6561, 0.6436, 0.0652], ["Se", 0.322, 0.3087, 0.0072], ["Se", 0.3213, 0.3097, 0.124], ["W", 0.8228, 0.9767, 0.065], ["Se", 0.489, 0.6428, 0.0069], ["Se", 0.4881, 0.6419, 0.1222], ["W", 0.6557, 0.1442, 0.0649], ["Se", 0.322, 0.8097, 0.0072], ["Se", 0.3242, 0.8103, 0.1239], ["W", 0.8231, 0.4771, 0.0659], ["Se", 0.4879, 0.143, 0.0073], ["Se", 0.4892, 0.1424, 0.1239], ["W", 0.9881, 0.8093, 0.0656], ["Se", 0.6536, 0.474, 0.0086], ["Se", 0.6553, 0.4768, 0.1238], ["W", 0.989, 0.3097, 0.0653], ["Se", 0.6561, 0.9772, 0.0067], ["Se", 0.6565, 0.9786, 0.1223], ["Si", 0.5323, 0.6256, 0.6705], ["O", 0.9031, 0.3558, 0.3347], ["O", 0.632, 0.971, 0.4165], ["O", 0.1319, 0.0524, 0.4501], ["O", 0.2017, 0.2942, 0.4762], ["Si", 0.2446, 0.8007, 0.6806], ["Si", 0.7958, 0.2751, 0.6938], ["O", 0.2521, 0.9532, 0.57], ["Zr", 0.0926, 0.2846, 0.701], ["Si", 0.4516, 0.6777, 0.5188], ["Zr", 0.3938, 0.0355, 0.5123], ["O", 0.3347, 0.5856, 0.228], ["O", 0.5655, 0.7307, 0.7129], ["Si", 0.4893, 0.3841, 0.7315], ["O", 0.1495, 0.256, 0.2854], ["O", 0.8658, 0.4949, 0.4038], ["O", 0.7191, 0.1973, 0.7414], ["Si", 0.4187, 0.5336, 0.8066], ["O", 0.2754, 0.3701, 0.5641], ["O", 0.38, 0.9068, 0.2953], ["Zr", 0.2797, 0.2747, 0.3469], ["O", 0.3329, 0.7854, 0.6397], ["O", 0.1734, 0.4757, 0.7215], ["O", 0.2778, 0.1931, 0.8223], ["O", 0.073, 0.4274, 0.248], ["Si", 0.6759, 0.7027, 0.4674], ["O", 0.965, 0.6501, 0.8426], ["O", 0.1367, 0.1077, 0.5686], ["O", 0.522, 0.0923, 0.4589], ["O", 0.6676, 0.3476, 0.3493], ["O", 0.8018, 0.8481, 0.4814], ["O", 0.6981, 0.4899, 0.8428], ["O", 0.1739, 0.2555, 0.6456], ["O", 0.8505, 0.4265, 0.7954], ["O", 0.9627, 0.6543, 0.7495], ["O", 0.4069, 0.4257, 0.7679], ["Si", 0.9648, 0.0267, 0.3473], ["O", 0.1733, 0.5504, 0.6005], ["O", 0.8733, 0.0771, 0.3222], ["O", 0.0434, 0.8617, 0.5216], ["Si", 0.4289, 0.0516, 0.3187], ["O", 0.7369, 0.6108, 0.4471], ["O", 0.3969, 0.2282, 0.7131], ["Zr", 0.822, 0.7182, 0.6155], ["Si", 0.5903, 0.5254, 0.2861], ["O", 0.3274, 0.4442, 0.8503], ["Si", 0.5972, 0.3255, 0.2999], ["O", 0.0855, 0.6967, 0.6699], ["O", 0.1273, 0.8065, 0.3133], ["O", 0.8176, 0.182, 0.2391], ["Si", 0.1085, 0.7692, 0.5009], ["O", 0.6176, 0.2243, 0.8182], ["O", 0.8268, 0.7678, 0.8567], ["Si", 0.2277, 0.6047, 0.7552], ["O", 0.9919, 0.7064, 0.4567], ["Si", 0.3286, 0.6562, 0.6151], ["Si", 0.4933, 0.6868, 0.2415], ["O", 0.4861, 0.8096, 0.4871], ["O", 0.891, 0.4401, 0.6972], ["Zr", 0.9668, 0.8875, 0.4471], ["O", 0.5897, 0.7205, 0.4241], ["O", 0.5236, 0.0833, 0.5646], ["O", 0.1902, 0.7086, 0.2378], ["O", 0.9054, 0.2267, 0.6837], ["Si", 0.8465, 0.5588, 0.4504], ["O", 0.378, 0.237, 0.6105], ["O", 0.6, 0.9798, 0.7953], ["Si", 0.9415, 0.5996, 0.6962], ["Si", 0.2002, 0.5726, 0.2522], ["Si", 0.2648, 0.2014, 0.4585], ["O", 0.0761, 0.3978, 0.5267], ["O", 0.2775, 0.7479, 0.7291], ["O", 0.5027, 0.7451, 0.2929], ["Si", 0.6937, 0.3835, 0.8041], ["Si", 0.8246, 0.6288, 0.8653], ["O", 0.3225, 0.4618, 0.3519], ["O", 0.8207, 0.6068, 0.9208], ["O", 0.5668, 0.6555, 0.8182], ["O", 0.291, 0.0704, 0.3229], ["Zr", 0.5402, 0.2143, 0.6091], ["Si", 0.244, 0.2426, 0.598], ["O", 0.677, 0.2366, 0.6565], ["O", 0.6133, 0.6096, 0.3324], ["O", 0.3834, 0.5828, 0.6496], ["Zr", 0.5999, 0.8099, 0.7754], ["O", 0.9108, 0.4469, 0.5765], ["O", 0.5742, 0.8128, 0.2065], ["Si", 0.5987, 0.0939, 0.4129], ["O", 0.6881, 0.4633, 0.2697], ["O", 0.6236, 0.4011, 0.7569], ["Si", 0.8663, 0.9081, 0.8311], ["Zr", 0.4605, 0.6487, 0.3526], ["O", 0.4699, 0.3603, 0.3028], ["O", 0.1931, 0.979, 0.2413], ["Si", 0.2161, 0.3965, 0.5165], ["Si", 0.5216, 0.8212, 0.4321], ["O", 0.1973, 0.0177, 0.7571], ["O", 0.9007, 0.9087, 0.387], ["Si", 0.7973, 0.4709, 0.5502], ["O", 0.5558, 0.585, 0.2409], ["O", 0.4505, 0.0581, 0.7552], ["Si", 0.5976, 0.1127, 0.778], ["O", 0.2921, 0.9612, 0.6843], ["O", 0.5333, 0.1711, 0.2835], ["Zr", 0.9541, 0.2571, 0.2881], ["O", 0.6504, 0.3686, 0.5688], ["O", 0.0011, 0.8808, 0.6106], ["O", 0.1014, 0.1848, 0.7557], ["O", 0.0213, 0.9639, 0.3076], ["Si", 0.802, 0.3572, 0.3727], ["O", 0.7439, 0.2285, 0.4069], ["O", 0.8159, 0.4608, 0.494], ["O", 0.8251, 0.6222, 0.5597], ["Si", 0.148, 0.1014, 0.79], ["O", 0.8308, 0.621, 0.669], ["Si", 0.0647, 0.5086, 0.5586], ["O", 0.8081, 0.98, 0.8658], ["O", 0.3189, 0.5492, 0.4986], ["O", 0.4023, 0.7526, 0.3951], ["Si", 0.9765, 0.5798, 0.7957], ["O", 0.345, 0.2601, 0.41], ["O", 0.5271, 0.4861, 0.6878], ["O", 0.0966, 0.645, 0.53], ["O", 0.7931, 0.8818, 0.7807], ["O", 0.353, 0.1817, 0.4983], ["O", 0.6448, 0.6993, 0.6304], ["O", 0.117, 0.5798, 0.7946], ["O", 0.5758, 0.6459, 0.5119], ["O", 0.3612, 0.6287, 0.7838], ["O", 0.2523, 0.8624, 0.4789], ["O", 0.0266, 0.9976, 0.8231], ["O", 0.2356, 0.632, 0.3083], ["O", 0.4995, 0.0673, 0.3679], ["Si", 0.1497, 0.9524, 0.2954], ["O", 0.0944, 0.158, 0.3693], ["O", 0.4284, 0.7119, 0.5707], ["Si", 0.3341, 0.0683, 0.7279], ["Si", 0.2348, 0.7689, 0.2911], ["Si", 0.1143, 0.9557, 0.5705], ["H", 0.1462, 0.9115, 0.2178], ["H", 0.1964, 0.3048, 0.2577], ["H", 0.6244, 0.9002, 0.2212], ["H", 0.8195, 0.2289, 0.2109], ["H", 0.3307, 0.4894, 0.8789], ["H", 0.7707, 0.5149, 0.9315], ["H", 0.2829, 0.2676, 0.8398], ["H", 0.7857, 0.0433, 0.8523]]}, "definitions": "The barrier for holes is the channel's valence edge less the insulator's, and that for electrons is the insulator's conduction edge less the channel's. By our own rule, the glass's valence edge passes over one filled level for every 20 anions, which in oxides usually puts it 0.2 to 0.7 eV under the highest, and with nitrogen can put it further. Its conduction edge passes over up to as many empty levels that are spread over fewer than ten atoms.", "run_times": ["r²SCAN and HSE06 on the channel in our DFT code, 2 runs (3 to 12 atoms): 24 to 45 s each on 16 vCPUs (AMD EPYC, Intel Xeon).", "melt, quench and vibrations of the glass with PET-MAD, 6 runs (105 atoms): 2,096 to 2,919 s each on 4 vCPUs (AMD EPYC).", "r²SCAN relaxation of the glass in our DFT code, 6 runs (105 atoms): 147 to 298 s each on 16 vCPUs (AMD EPYC, Intel Xeon).", "levels of the glass in our DFT code, once with HSE06 and twice with dielectric-dependent PBE0, 6 runs (105 atoms): 172 to 448 s each on 16 vCPUs (AMD EPYC, Intel Xeon).", "melt and quench of the film with PET-MAD, 16 runs (147 atoms): 1,331 to 2,833 s each on 4 vCPUs (AMD EPYC, Intel Xeon).", "relaxation of the sheet on the film with PET-MAD and D3, 16 runs (183 atoms): 484 to 774 s each on 4 vCPUs (AMD EPYC).", "r²SCAN+rVV10 relaxation of the stack in our DFT code, 16 runs (183 atoms): 76 to 252 s each on 16 vCPUs (AMD EPYC, Intel Xeon)."]}